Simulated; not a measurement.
{"formula": "C9H8N2O", "space_group": "P2_1", "property": "spin–orbit splittings at the band edges", "method": {"name": "r²SCAN with spin–orbit coupling", "program": "dft", "known_error": "In our tests on 11 semiconductors with no atom heavier than tellurium, r²SCAN's split-off energies were typically 5% under the measured ones (in Carrier and Wei, arXiv:cond-mat/0403409), while its gaps are usually too narrow, and its spin splittings have had only one test against measurement (Sakano et al., arXiv:1205.3005)."}, "notes": ["The bands, and so the gap, were made self-consistent with spin–orbit coupling, with no atom moved.", "Coordinates of k are in the reciprocal axes of the conventional cell.", "The remaining notes are on the crystal's structure and ground state.", "In a crystal of molecules, the gap in r²SCAN+rVV10 was typically 35 to 45% narrower than by G₀W₀ in our tests."], "values": {"r²SCAN_gap_without_the_coupling_eV": 2.75, "r²SCAN_gap_with_the_coupling_eV": 2.75, "valence_top_at": "Γ", "conduction_bottom_at": "near k = (0.04, 0, −0.4)", "valence_spin_splitting_meV": 0, "valence_spin_splitting_coefficient_α_eV_Å": "under 0.05", "conduction_spin_splitting_meV": 0}, "structure": {"cell": {"a": 3.761, "b": 13.458, "c": 6.95, "beta": 97.07}, "sites": [["C", "2a", -0.007, 0, 0.3802], ["C", "2a", 0.0313, 0.3989, 0.5673], ["C", "2a", 0.0536, 0.8241, 0.3122], ["C", "2a", 0.1919, 0.2012, 0.264], ["C", "2a", 0.2234, 0.9333, 0.0891], ["C", "2a", 0.237, 0.1113, 0.1433], ["C", "2a", 0.3576, 0.9497, 0.9112], ["C", "2a", 0.3756, 0.1236, 0.9714], ["C", "2a", 0.434, 0.0429, 0.8516], ["H", "2a", 0.0862, 0.7141, 0.7156], ["H", "2a", 0.0237, 0.7466, 0.3526], ["H", "2a", 0.1403, 0.3841, 0.4334], ["H", "2a", 0.3452, 0.1948, 0.4072], ["H", "2a", 0.286, 0.2642, 0.1861], ["H", "2a", 0.3981, 0.884, 0.8271], ["H", "2a", 0.4547, 0.5545, 0.2835], ["H", "2a", 0.4478, 0.1982, 0.9322], ["O", "2a", 0.1135, 0.5707, 0.531], ["N", "2a", 0.1554, 0.016, 0.2024], ["N", "2a", 0.1705, 0.8396, 0.1412]], "relaxed_in": "r²SCAN+rVV10", "starting_structure": "a measured one from the Crystallography Open Database"}, "ground_state": {"method": "r²SCAN+rVV10", "program": "dft", "energy_above_hull_meV_per_atom": 211, "magnetic_order": "none"}, "notes_on_the_results": {"notes": ["Without the coupling, neither edge is a threefold level that lies clear of the other bands, so no split-off energy is given.", "Spins at the valence edge: the band's two branches lie within 1 meV of each other. Near Γ they have no splitting that is linear in k, or one with a coefficient under 0.05 eV Å.", "Spins at the conduction edge: the band's two branches lie within 1 meV of each other. The edge lies 0.125 Å⁻¹ from the zone-boundary point k = (0, 0, 0.5), where time reversal makes them meet, and 1.8 meV lower than the band there. That is more than the splitting, so the edge has been moved by something else, and no linear coefficient describes it."]}, "run_times": {"this_property": ["r²SCAN single point (40 atoms, 36 k-points): 27 s on 4 vCPUs (Intel Xeon).", "r²SCAN single point (40 atoms, 120 k-points): 27 s on 16 vCPUs (Intel Xeon).", "r²SCAN single point with band energies, 3 runs (40 atoms, 36 k-points): from 18 s (bands at 43 k-points) to 35 s (bands at 111 k-points) on 16 vCPUs (Intel Xeon), summing to 71 s.", "r²SCAN+SOC single point with band energies (40 atoms, 36 k-points, with a search for the band edges over many further k-points): 70 s on 16 vCPUs (AMD EPYC).", "Together these used 47 vCPU-minutes."]}}